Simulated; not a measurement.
{"formula": "Rb2LuCuCl6", "space_group": "Fm-3m", "property": "spin–orbit splittings at the band edges", "method": {"name": "r²SCAN with spin–orbit coupling", "program": "dft", "known_error": "In our tests on 11 semiconductors with no atom heavier than tellurium, r²SCAN's split-off energies were typically 5% under the measured ones (in Carrier and Wei, arXiv:cond-mat/0403409), while its gaps are usually too narrow, and its spin splittings have had only one test against measurement (Sakano et al., arXiv:1205.3005)."}, "notes": ["The bands, and so the gap, were made self-consistent with spin–orbit coupling, with no atom moved.", "The crystal has an inversion, which with time reversal keeps every level twofold, so no band's spins are split.", "The remaining notes are on the crystal's structure and ground state.", "r²SCAN binds monovalent Cu in halides too weakly against divalent Cu and the metal, by 0.3 to 0.5 eV for each Cu atom in our tests against measurement. So it makes the real CuCl, CuBr and CuI unstable, and halides with less Cu too stable.", "r²SCAN+rVV10 puts Cu's and Ag's filled d levels too high, so such a compound's gap is typically 1 to 2 eV too narrow, and can close."], "structure": {"cell": {"a": 10.121}, "sites": [["Rb", "8c", 0.25, 0.25, 0.25], ["Lu", "4a", 0, 0, 0], ["Cu", "4b", 0.5, 0.5, 0.5], ["Cl", "24e", 0.2531, 0, 0]], "relaxed_in": "r²SCAN+rVV10", "starting_structure": "a calculated one from the Materials Project"}, "values": {"r²SCAN_gap_without_the_coupling_eV": 3.04, "r²SCAN_gap_with_the_coupling_eV": 3.02, "valence_top_at": "L", "conduction_bottom_at": "Γ", "valence_spin_splitting_meV": 0, "valence_spin_splitting_coefficient_α_eV_Å": 0, "conduction_spin_splitting_meV": 0, "conduction_spin_splitting_coefficient_α_eV_Å": 0}, "ground_state": {"method": "r²SCAN+rVV10", "program": "dft", "energy_above_hull_meV_per_atom": 24, "magnetic_order": "none"}, "notes_on_the_results": {"notes": ["Without the coupling, neither edge is a threefold level that lies clear of the other bands, so no split-off energy is given."]}, "run_times": {"this_property": ["r²SCAN single point, 2 runs (10 atoms): 8 s (4×4×4 k-mesh) and 10 s (6×6×6 k-mesh) on 4 vCPUs (Intel Xeon).", "r²SCAN single point with band energies, 2 runs (10 atoms, 4×4×4 k-mesh): 4 s (bands at 5 k-points) and 11 s (bands at 20 k-points) on 4 vCPUs (Intel Xeon).", "r²SCAN+SOC single point with band energies (10 atoms, 4×4×4 k-mesh, with a search for the band edges over many further k-points): 7 s on 16 vCPUs (Intel Xeon).", "Together these used 4.1 vCPU-minutes."]}}